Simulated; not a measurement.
{"formula": "Ba2InSbO6", "space_group": "Fm-3m", "property": "point defect", "of": {"defect": "K on Ba's site"}, "method": {"name": "r²SCAN supercell at one k-point, searched from several starting structures in PBEsol, relaxed in VASP, given its energies by single points in our DFT code, corrected for its size, and set against HSE06's band edges", "program": "VASP 6.6.1 for the supercells' structures, with our DFT code for their energies, our DFT code for the band edges and the permittivity, and pydefect 0.10.1 for the correction", "known_error": "Twenty-four acceptors' levels were 0.26 eV from measured ones on average, and mostly too deep, and localised holes were up to 0.8 eV too deep; formation energies were 0.5 eV off for Schottky and Frenkel pairs, nearly all in halides, and a like calculation of neutral oxygen vacancies was 0.8 eV off. All those tests but the oxygen vacancies' had VASP's energies for the supercells, and not our DFT code's. The cells weren't relaxed again in our DFT code, which would usually change the energies only slightly. A capture's relaxation and emission peak are more sensitive to that."}, "notes": ["Charges from +1 to −1 were calculated, in a supercell of 60 atoms whose images lie 10.2 Å apart. There, at one mean-value k-point, away from Γ, VASP relaxed nine defect structures with PBEsol, and then, with r²SCAN, the best at each charge that the defect held. A relaxation stops, often at its first step in the second functional, once it is predicted to gain under 4 meV more in the first or 8 meV in the second, and that gain is counted. One that runs out of steps may have up to 50 meV left. The size correction (after Kumagai and Oba) uses a static permittivity of 18.2.", "The remaining notes are on the crystal's structure and ground state.", "The gap of an oxide of Zn, Cd, In or tetravalent Sn in r²SCAN is often half the real one."], "caution": "Some of these results are doubtful; see the notes after them.", "values": {"host_band_gap_eV": 2.62, "stable_charges": [0, -1], "further_charges_may_be_stable": true, "transition_levels": [{"charges": "0/-1", "above_valence_band_eV": 0.59, "below_conduction_band_eV": 2.02, "kind": "hole localised at the defect"}], "formation_energy_with_fermi_level_at_valence_band_top_eV": {"+1": 1.96, "0": 1.75, "-1": 2.34}, "formation_energy_with_fermi_level_in_mid_gap_eV": 1.03, "growth_for_these_energies": {"favours_the_defect": "most", "chemical_potentials_from_elements_at_0_K_eV": {"K": -1.95, "Ba": -5.35}, "in_equilibrium_with": ["O₂ gas at 1000 K and 1 bar", "solid KInO₂ from the Materials Project", "solid KSbO₃ from the Materials Project"]}, "unpaired_electrons": {"0": 1, "-1": 0}, "capture_of_a_carrier": {"charge_before": 0, "captures": "electron", "zero_phonon_line_eV": 2.02, "relaxation_energy_eV": 0.9, "mean_phonon_energy_meV": 49, "huang_rhys_factor": 18.5, "classical_barrier_to_nonradiative_capture_eV": 0.35, "emission_peak_if_radiative_eV": 1.13, "emission_width_at_300_K_eV": 0.57}}, "structure": {"cell": {"a": 8.291}, "sites": [["Ba", "8c", 0.25, 0.25, 0.25], ["In", "4a", 0, 0, 0], ["Sb", "4b", 0.5, 0.5, 0.5], ["O", "24e", 0.26, 0, 0]], "relaxed_in": "r²SCAN", "starting_structure": "a calculated one from the Materials Cloud three-dimensional crystals database, as copied in the data set Massive Atomic Diversity"}, "ground_state": {"method": "r²SCAN", "program": "our DFT code", "energy_above_hull_meV_per_atom": 0, "magnetic_order": "none"}, "notes_on_the_results": {"notes": ["Aligned by the mean electrostatic potential, HSE06's valence-band top lies 0.83 eV below r²SCAN's, and its conduction-band bottom 0.21 eV above r²SCAN's, whose gap is 1.57 eV with the supercell's settings. These values leave out spin–orbit coupling, which hardly changes the ground state's gap. Unless it is said below, a deep level stays put while those edges move, so its depth changes by that edge's shift.", "The formation energies and levels are from single points in our DFT code with r²SCAN, at the same k-point, on the structures that VASP relaxed: the perfect cell's and the defect's at charges of +1 and −1, and also as the trapped hole distorts it. The elements' energies are our DFT code's too, as the chemical potentials are. The structures, the spins, the orbitals that decide which states count and the relaxation that follows a capture are VASP's. So are r²SCAN's own gap and band edges above, and the energy by which the perfect crystal traps a carrier, which therefore compares only roughly with the energies here.", "At the level (0/−1) the hole is localised on a single O (one with 3 Ba, 1 In, 1 K and 1 Sb neighbours). Its energy is taken from the orbital that it empties, in the distorted cell with that orbital filled, since r²SCAN would spread it out, and moves with the valence-band top from r²SCAN to HSE06. It isn't known whether the defect can turn positive, since no starting structure put a second hole into the first one's distortion.", "At a charge of −1, it has 12 O at 2.97 to 3.00 Å, 4 In at 3.56 Å and 4 Sb at 3.59 Å, where Ba had 12 O at 2.93 Å, 4 In at 3.59 Å and 4 Sb at 3.59 Å. At a charge of 0 the defect has the localised hole. 63% of its orbital is on one O, with 21% in all on two more O nearby. The first O's bond to Sb, of 1.98 Å, lengthens by 0.06 Å, its bond to In, of 2.15 Å, lengthens by 0.09 Å, its 3 bonds to Ba, of 2.87 to 2.92 Å, lengthen by between 0.03 and 0.14 Å, and its bond to K, of 2.99 Å, shortens by 0.02 Å. Farther out, one O at 2.80 Å moves most, by 0.18 Å inwards.", "At a charge of +1 it or the atoms near it can rearrange, but the best such structure that was found misses being stable by 0.22 eV where it comes nearest: it has 11 O at 2.64 to 3.14 Å, where Ba had 12 O at 2.93 Å (of which 1 O is now 3.26 Å away), and 2 O atoms have moved 0.6 to 0.7 Å towards the defect's site.", "At a charge of 0 the defect can capture an electron from the conduction-band bottom, which frees 2.02 eV. The atoms then move, by 2.4 amu^½ Å in mass-weighted distance, and give 0.90 eV to phonons, so the emission peaks at 1.13 eV. Of that relaxation, 0.36 eV is the correction for the cell's size, mostly for the ions' polarisation beyond it. The motion and its forces are only those within the cell. By the forces that set off that motion, the phonons' mean energy is 49 meV, and so the Huang–Rhys factor is 18. That makes the band 0.49 eV wide at half its height in the cold, and 0.57 eV at 300 K. The two states' parabolas cross 0.35 eV up, which is the classical barrier to capture without light. Any error in HSE06's gap passes into these energies. Stiff modes rule the phonons' mean energy, so the Huang–Rhys factor is a lower bound. In our tests in GaN, this method's emission peaks were 0.15 to 0.9 eV too low.", "By this method a hole also traps itself in the perfect crystal, by 0.28 eV, so no more than the rest of its depth binds it to the defect.", "O₂ is taken as no richer than at 1000 K and 1 bar, and all else is at 0 K. With the Fermi level less than 0.28 eV below the conduction-band bottom its energy is below zero, so it would form until it had pushed the Fermi level back.", "Only the nearest neighbours are listed, so longer bonds may be left out. HSE06 often makes so wide a gap too narrow, by a few tenths of an eV or, in the widest, by over 2 eV, so levels may lie further from one edge or both than is given, and one just inside the true gap may be missed. The edges' error also passes into the formation energies of charged states, and of those with a shallow or localised carrier."]}, "run_times": {"this_property": ["Our DFT code, HSE06 single point (10 atoms, 4×4×4 k-mesh): 19 s on 16 vCPUs (AMD EPYC).", "Our DFT code, r²SCAN single point with band energies, 2 runs (10 atoms, 5×5×5 k-mesh): 6 s (bands at 4 k-points) and 25 s (bands at 16 k-points) on 4 vCPUs.", "Our DFT code, r²SCAN DFPT Γ-point phonons, permittivity and Born charges with their ground state (10 atoms, 5×5×5 k-mesh, further k-points of its own for the field's response): 25 s on 16 vCPUs (AMD EPYC).", "pydefect, finite-size charge corrections, 16 runs: 2 to 3 s each on 4 vCPUs (AMD EPYC), summing to 34 s.", "Our DFT code, r²SCAN single point, 4 runs (60 atoms, 1 k-point): from 11 s to 76 s (charged cell) on 4 vCPUs (Intel Xeon), summing to 2.9 min.", "Its runs, timed or not, include those on the perfect crystal, and any on an element, but not those behind its hull of competing phases."]}}